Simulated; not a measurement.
{"material": "amorphous SiO₂/largely crystalline HfO₂ with an oxide layer of 50% Ce and 50% Ga", "family": "dipole layers between amorphous silica and largely crystalline hafnia", "design": {"dopant": "Ce", "codopant": "Ga", "share": 50}, "added_cations_1e14_per_cm2": {"Ce": 3.63, "Ga": 3.63}, "method": "Learned potentials made this structure. NEP89 quenched the two films, and PET-MAD relaxed them, and then, with every mass set to 25 u, melted the middle of the stack at 5000 K, held it at 3200 K for 4.5 ps, cooled it to 1400 K in 9 ps and then to 100 K, and relaxed it. r²SCAN at 500 eV (PAW, Γ point, dipole correction) then relaxed it for up to 12 steps, towards 0.12 eV/Å. Atoms tagged 0 stayed where the potentials put them, and those tagged 2 moved as one body. The undoped stacks' and crystalline oxides' values were calculated beforehand in the DFT code, with the same PAW files. A threshold shift is the vacuum step of a blank, which is the same stack with a layer of HfO₂, less this stack's.", "check_against_measurements": "This method missed its check: for six elements, differences between mean shifts were 0.32 V off, where 0.25 was allowed and predicting no change gives 0.44. That supports a large change's direction, and not its size. The other quantities are unchecked. No measured shift was compared for Ce. No measured shift was compared for Ga.", "limits": "There is no silicon channel, gate metal or fixed charge, and the layer was put at the interface by hand. The potentials have no explicit long-range electrostatics. PET-MAD's energies favour large dipoles more than r²SCAN's do, so it probably exaggerates differences between layers. The slab's free faces can set its gap. The melt's height is fixed by an assumed volume for each oxide, which the added thickness mostly repeats.", "note": "This is one small glass. Its step scatters from glass to glass by 0.6 to 1.2 V, depending on the layer, so only the mean of many is a prediction. A state's shares are as the DFT code divides it among the atoms, and another division would give other shares.", "zero_of_the_shifts": "The blank only adds HfO₂ to HfO₂, which should shift nothing, yet its vacuum step lies 0.26 ± 0.05 V from that of the stack with no layer, for an unknown cause. So the zero of these shifts is unsure by about that much, and those from the blank were mostly more negative than the measured ones. This layer's mean shift is negative from the blank and positive from the stack with no layer, so the calculation doesn't show which way it moves a threshold.", "threshold_shift_of_all_cells_V": {"mean": -0.253, "standard_error": 0.059, "cells": 126, "mean_from_the_stack_with_no_layer": 0.024}, "r2SCAN": {"vacuum_step_hafnia_less_silica_eV": -0.661, "slab_gap_eV": 1.1, "highest_filled_state_shares": {"O": 0.93, "Si": 0.0, "Hf": 0.0, "Ga": 0.06, "Ce": 0.01}, "lowest_empty_state_shares": {"O": 0.03, "Si": 0.0, "Hf": 0.0, "Ga": 0.0, "Ce": 0.97}, "threshold_shift_V": -0.932, "largest_force_left_eV_per_angstrom": 0.072, "dopants": {"Ce": {"effective_coordination_number": 3.72, "oxygen_bond_angstrom": 2.16, "share_of_its_oxygens_on_Si": 0.57, "share_of_its_oxygens_on_Hf": 0.29}, "Ga": {"effective_coordination_number": 3.65, "oxygen_bond_angstrom": 1.837, "share_of_its_oxygens_on_Si": 0.31, "share_of_its_oxygens_on_Hf": 0.31}}, "Si_O_Si_bridges": 40, "oxygens_on_one_Si": 16, "O_O_bonds": 0}, "structure_from_the_learned_potentials": {"cell_angstrom": [10.5, 10.5, 29.0], "elements": "O O O Si O Si O Si O O O Si Si O Si O Si O O Si O O O Si Si O O O Si Si O Si O Si O Si O Si O Si O O Si O Si O O O O Si O O O O O O O O O O Si O Si O Si O O O O O Si O O O O O Hf O Hf Hf Hf Hf O O O O Hf O O Hf O O Hf O O Hf O O Hf O O O Hf O O O O Hf O Hf Hf O O O Hf O Hf O Hf O Hf O O Hf O O O O O O O O O O Hf Hf O Hf O Hf O O Hf O O O Ga O O O O Ga O O Ce Ga O Ce O Ce Ga Ce O O O O", "tags": "0001011001011100000101101101110001101010100110110100101011000011010100011111211122112121222222122211211121212212221112121112222121121121221221121111111111111111111111", "positions_angstrom": [[5.747, 2.725, 7.682], [1.735, 3.892, 5.714], [0.318, 4.396, 7.86], [6.399, 2.901, 9.164], [6.294, 5.914, 7.542], [4.636, 3.801, 11.632], [1.437, 4.0, 10.334], [0.259, 4.372, 6.233], [9.318, 0.576, 5.452], [4.308, 6.027, 14.86], [5.131, 6.697, 5.446], [9.476, 9.072, 11.104], [0.601, 5.021, 9.4], [3.787, 10.361, 11.618], [8.843, 1.992, 6.112], [10.344, 5.91, 5.83], [7.461, 5.685, 8.644], [9.013, 8.357, 6.092], [1.593, 8.544, 7.816], [6.835, 0.097, 10.625], [6.5, 4.325, 5.491], [5.681, 9.671, 9.981], [9.953, 10.217, 12.157], [5.953, 2.95, 6.093], [1.498, 8.1, 9.339], [0.549, 1.862, 15.084], [3.918, 0.04, 8.679], [9.784, 5.445, 10.259], [8.638, 6.169, 11.172], [4.067, 9.821, 10.149], [9.634, 3.344, 5.622], [9.035, 6.769, 6.294], [1.346, 0.962, 8.484], [1.751, 3.25, 11.806], [4.13, 5.357, 11.569], [6.416, 5.857, 5.913], [0.229, 8.711, 10.096], [2.049, 9.017, 6.333], [6.937, 1.517, 9.761], [10.226, 0.905, 8.515], [7.385, 6.421, 10.066], [4.352, 7.884, 7.785], [3.193, 3.701, 6.442], [1.546, 6.428, 9.329], [5.594, 5.519, 15.806], [0.735, 9.336, 5.476], [2.938, 8.502, 10.039], [6.907, 6.06, 14.966], [9.304, 1.963, 7.681], [5.594, 9.198, 18.701], [8.743, 6.346, 7.866], [9.842, 10.011, 7.788], [1.294, 4.109, 13.077], [4.4, 3.028, 5.529], [8.157, 9.659, 10.379], [3.531, 5.275, 6.923], [5.246, 3.58, 10.105], [3.34, 2.885, 11.81], [7.236, 1.981, 5.777], [2.794, 10.474, 6.441], [9.833, 9.723, 6.188], [7.792, 6.409, 5.338], [10.046, 1.289, 11.637], [1.058, 1.795, 11.803], [3.943, 6.858, 6.549], [9.8, 1.176, 10.026], [7.516, 4.09, 8.961], [9.108, 7.623, 11.742], [2.828, 7.73, 5.736], [3.059, 2.506, 7.564], [2.815, 0.906, 7.794], [6.527, 0.454, 12.165], [2.33, 0.191, 19.874], [2.153, 5.295, 19.825], [3.924, 3.299, 18.146], [5.291, 5.987, 17.325], [0.493, 5.592, 23.231], [7.538, 2.665, 18.102], [9.233, 3.935, 18.539], [0.561, 1.332, 19.527], [2.244, 8.256, 22.126], [7.492, 5.593, 23.231], [2.165, 2.681, 19.9], [3.012, 8.569, 16.369], [7.494, 6.845, 21.648], [9.526, 4.431, 15.099], [9.242, 8.256, 22.129], [8.964, 0.194, 19.313], [7.491, 4.121, 21.843], [5.739, 3.005, 22.133], [0.492, 9.371, 21.844], [9.241, 4.445, 23.658], [7.494, 0.34, 23.237], [7.49, 1.594, 21.656], [7.75, 5.153, 17.882], [0.492, 0.339, 23.238], [5.747, 9.693, 23.659], [2.242, 4.442, 23.661], [2.544, 6.602, 15.837], [5.7, 2.703, 19.953], [7.495, 9.374, 21.84], [4.166, 8.421, 18.878], [7.656, 6.625, 19.405], [0.654, 6.852, 15.26], [5.737, 1.637, 23.61], [5.686, 0.191, 19.438], [2.24, 6.885, 23.599], [0.478, 6.625, 19.532], [5.742, 6.888, 23.601], [3.991, 5.592, 23.229], [5.897, 4.059, 18.124], [3.989, 4.119, 21.841], [9.24, 9.691, 23.662], [9.244, 1.635, 23.61], [2.277, 9.273, 18.324], [9.321, 7.967, 19.97], [2.017, 4.126, 18.046], [2.24, 1.632, 23.612], [9.49, 9.238, 18.004], [5.74, 4.447, 23.655], [3.875, 1.545, 19.398], [5.869, 3.931, 16.046], [5.492, 8.43, 13.384], [2.24, 3.002, 22.136], [0.492, 6.844, 21.646], [3.992, 6.845, 21.646], [2.245, 9.69, 23.656], [8.339, 7.569, 17.633], [9.245, 6.886, 23.603], [8.042, 1.842, 15.026], [7.978, 5.394, 12.394], [0.492, 1.592, 21.654], [9.215, 9.888, 16.173], [2.118, 7.906, 19.997], [9.24, 3.004, 22.135], [3.862, 6.454, 19.472], [3.989, 1.593, 21.654], [5.745, 8.256, 22.127], [9.237, 5.373, 19.977], [3.994, 0.34, 23.237], [3.997, 9.372, 21.843], [9.242, 2.613, 20.081], [7.399, 1.391, 19.616], [0.492, 4.119, 21.844], [5.909, 9.379, 17.148], [6.429, 8.256, 19.738], [5.026, 10.254, 13.023], [0.667, 0.006, 18.015], [5.71, 5.536, 19.689], [9.008, 2.297, 12.332], [0.127, 5.327, 17.87], [4.385, 9.953, 16.182], [3.604, 0.369, 17.695], [0.604, 7.986, 17.957], [7.751, 3.358, 13.778], [9.586, 0.96, 15.439], [4.549, 0.303, 14.651], [9.265, 6.368, 15.966], [2.772, 6.149, 17.725], [5.749, 6.567, 12.93], [0.77, 3.645, 14.789], [4.302, 6.487, 9.614], [1.967, 4.458, 15.992], [0.403, 2.779, 18.061], [5.746, 3.775, 12.788], [5.197, 7.485, 10.944]]}, "structure_after_r2SCAN": {"cell_angstrom": [10.5, 10.5, 29.0], "elements": "O O O Si O Si O Si O O O Si Si O Si O Si O O Si O O O Si Si O O O Si Si O Si O Si O Si O Si O Si O O Si O Si O O O O Si O O O O O O O O O O Si O Si O Si O O O O O Si O O O O O Hf O Hf Hf Hf Hf O O O O Hf O O Hf O O Hf O O Hf O O Hf O O O Hf O O O O Hf O Hf Hf O O O Hf O Hf O Hf O Hf O O Hf O O O O O O O O O O Hf Hf O Hf O Hf O O Hf O O O Ga O O O O Ga O O Ce Ga O Ce O Ce Ga Ce O O O O", "tags": "0001011001011100000101101101110001101010100110110100101011000011010100011111211122112121222222122211211121212212221112121112222121121121221221121111111111111111111111", "positions_angstrom": [[5.747, 2.725, 7.682], [1.735, 3.892, 5.714], [0.318, 4.396, 7.86], [6.433, 2.876, 9.136], [6.294, 5.914, 7.542], [4.673, 3.742, 11.574], [1.588, 3.954, 10.192], [0.259, 4.372, 6.233], [9.318, 0.576, 5.452], [4.419, 5.75, 14.518], [5.131, 6.697, 5.446], [9.516, 9.021, 11.089], [0.662, 4.988, 9.368], [3.87, 10.284, 11.539], [8.843, 1.992, 6.112], [10.344, 5.91, 5.83], [7.461, 5.685, 8.644], [9.013, 8.357, 6.092], [1.593, 8.544, 7.816], [6.918, 0.064, 10.508], [6.5, 4.325, 5.491], [5.756, 9.635, 9.883], [9.969, 10.165, 12.167], [5.953, 2.95, 6.093], [1.532, 8.087, 9.328], [0.59, 1.429, 14.514], [3.918, 0.04, 8.679], [9.88, 5.37, 10.27], [8.75, 6.086, 11.188], [4.141, 9.743, 10.075], [9.634, 3.344, 5.622], [9.035, 6.769, 6.294], [1.346, 0.962, 8.484], [1.804, 3.147, 11.649], [4.17, 5.3, 11.515], [6.416, 5.857, 5.913], [0.287, 8.697, 10.106], [2.049, 9.017, 6.333], [7.01, 1.479, 9.654], [10.226, 0.905, 8.515], [7.475, 6.352, 10.115], [4.352, 7.884, 7.785], [3.193, 3.701, 6.442], [1.571, 6.412, 9.292], [5.672, 5.254, 15.486], [0.735, 9.336, 5.476], [2.983, 8.45, 10.0], [6.962, 5.956, 14.763], [9.304, 1.963, 7.681], [5.802, 8.748, 18.196], [8.743, 6.346, 7.866], [9.842, 10.011, 7.788], [1.197, 3.976, 12.863], [4.4, 3.028, 5.529], [8.212, 9.576, 10.324], [3.531, 5.275, 6.923], [5.243, 3.517, 10.043], [3.39, 2.821, 11.778], [7.236, 1.981, 5.777], [2.794, 10.474, 6.441], [9.833, 9.723, 6.188], [7.792, 6.409, 5.338], [10.119, 1.226, 11.601], [1.158, 1.674, 11.575], [3.943, 6.858, 6.549], [9.765, 1.101, 10.016], [7.516, 4.09, 8.961], [9.179, 7.57, 11.729], [2.828, 7.73, 5.736], [3.059, 2.506, 7.564], [2.815, 0.906, 7.794], [6.634, 0.465, 12.041], [2.51, -0.236, 19.374], [2.423, 4.853, 19.324], [4.149, 2.87, 17.631], [5.354, 5.577, 17.031], [0.723, 5.144, 22.688], [7.722, 2.249, 17.564], [9.442, 3.523, 17.928], [0.763, 0.927, 18.989], [2.474, 7.808, 21.583], [7.722, 5.145, 22.688], [2.374, 2.25, 19.351], [3.167, 8.187, 15.851], [7.724, 6.397, 21.104], [9.512, 3.895, 15.048], [9.472, 7.808, 21.586], [9.122, -0.266, 18.743], [7.721, 3.673, 21.3], [5.97, 2.557, 21.59], [0.722, 8.923, 21.3], [9.471, 3.997, 23.115], [7.724, -0.108, 22.694], [7.72, 1.146, 21.112], [7.894, 4.748, 17.401], [0.723, -0.109, 22.694], [5.977, 9.245, 23.115], [2.472, 3.994, 23.117], [2.575, 6.238, 15.382], [5.917, 2.252, 19.424], [7.725, 8.926, 21.297], [4.355, 8.017, 18.364], [7.874, 6.163, 18.939], [0.698, 6.449, 14.731], [5.967, 1.189, 23.066], [5.917, -0.257, 18.902], [2.471, 6.437, 23.055], [0.721, 6.175, 19.002], [5.972, 6.44, 23.058], [4.221, 5.144, 22.686], [6.101, 3.614, 17.737], [4.219, 3.671, 21.298], [9.47, 9.243, 23.118], [9.474, 1.187, 23.066], [2.461, 8.85, 17.839], [9.557, 7.527, 19.427], [2.243, 3.698, 17.567], [2.47, 1.184, 23.068], [9.711, 8.786, 17.49], [5.97, 3.999, 23.112], [4.08, 1.096, 18.889], [6.062, 3.666, 15.577], [5.652, 8.344, 13.2], [2.47, 2.554, 21.593], [0.722, 6.396, 21.102], [4.223, 6.397, 21.102], [2.475, 9.242, 23.113], [8.507, 7.145, 17.151], [9.475, 6.438, 23.06], [8.116, 1.214, 14.741], [8.137, 5.339, 12.445], [0.722, 1.144, 21.111], [9.496, 9.246, 15.567], [2.334, 7.467, 19.464], [9.47, 2.556, 21.592], [4.112, 6.032, 18.926], [4.219, 1.145, 21.11], [5.975, 7.808, 21.584], [9.465, 4.91, 19.427], [4.225, -0.108, 22.693], [4.227, 8.924, 21.299], [9.463, 2.18, 19.498], [7.625, 0.964, 19.079], [0.722, 3.671, 21.3], [6.103, 8.884, 16.633], [6.597, 7.776, 19.232], [5.166, 10.153, 12.849], [0.845, -0.417, 17.497], [5.96, 5.036, 19.276], [9.111, 2.252, 12.286], [0.35, 4.922, 17.363], [4.569, 9.536, 15.758], [3.793, -0.054, 17.235], [0.819, 7.55, 17.416], [7.661, 2.898, 13.783], [9.734, 0.363, 14.867], [4.724, 0.22, 14.46], [9.307, 6.037, 15.461], [2.891, 5.775, 17.233], [5.945, 6.467, 12.725], [0.764, 3.243, 14.513], [4.201, 6.376, 9.555], [2.116, 4.047, 15.523], [0.636, 2.36, 17.506], [5.855, 3.706, 12.638], [5.242, 7.391, 10.73]]}, "run_times": ["melt and quench of 2 cells with the learned potential PET-MAD, 64 runs (166 atoms): 2,570 to 5,156 s each on 4 vCPUs (AMD EPYC, Intel Xeon).", "r²SCAN relaxation, 128 runs (166 atoms): 388 to 4,850 s each on 16 vCPUs (AMD EPYC, Intel Xeon).", "HSE06 single point, 4 runs (166 atoms): 879 to 1,239 s each on 16 vCPUs (AMD EPYC, Intel Xeon)."]}